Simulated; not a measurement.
{"formula": "K3GdF6", "space_group": "P2_1/c", "property": "lattice thermal conductivity", "of": {"temperature_K": 600}, "method": {"name": "the phonons' Boltzmann equation by relaxation times, with three-phonon and isotope scattering but none by spins, and wave-like tunnelling between branches, on forces from r²SCAN", "program": "The DFT code and phono3py 4.13, with our own scripts for the force constants", "known_error": "In our tests near 300 K, some in PBEsol, crystals that were too anharmonic for this method or had imaginary modes came out at 0.3 to 4 times the measured value."}, "notes": ["The crystal is taken as perfectly ordered, and any mixing of its elements on one kind of site, as in a solid solution, would usually lower the conductivity, and greatly if their masses differ widely.", "The forces are those of the ferromagnetic state that was calculated, at 0 K. Heat that the spins carry is left out, and so is their scattering of phonons. That scattering would lower the lattice's part, above all where the spins are disordered. In our test at 300 K, MnF₂, MnO and MnTe, and NiO and Fe₂O₃ with a U, came out at 0.7 to 1.4 times their measured conductivities, but Cr₂O₃ at 3.4 times.", "An element's sites are numbered in the order in which the structure lists them.", "Wavevectors q are in the reciprocal axes of the conventional cell.", "The remaining notes are on the crystal's structure and ground state.", "The gap of a halide in r²SCAN is typically 25 to 35% too narrow, by our tests.", "r²SCAN can choose the wrong magnetic order, or give one to a crystal that really has none."], "caution": "Some of these results are doubtful; see the notes after them.", "values": {"conductivity_W_per_m_K": null}, "structure": {"cell": {"a": 6.335, "b": 6.612, "c": 10.871, "beta": 124.03}, "sites": [["K", "2a", 0, 0, 0], ["K", "4e", 0.2208, 0.0566, 0.7422], ["Gd", "2d", 0.5, 0, 0.5], ["F", "4e", 0.1645, 0.1798, 0.4474], ["F", "4e", 0.2467, 0.7296, 0.4203], ["F", "4e", 0.3984, 0.0671, 0.2728]], "relaxed_in": "r²SCAN", "starting_structure": "a calculated one from the Materials Project"}, "ground_state": {"method": "r²SCAN", "program": "dft", "energy_above_hull_meV_per_atom": 33, "magnetic_order": "ferromagnetic", "kind_of_order_is_decided_in_this_method": false}, "notes_on_the_results": {"notes": ["The conductivity isn't settled, since the fitted force constants give imaginary phonons, among them one of 17i cm⁻¹ at q = (1/2, 0, 0) (in the Brillouin zone of P2_1/c), with 72% of its kinetic energy on F (46% on F1 and 13% on F3) and 28% on K (21% on K2), so the crystal may be unstable at 0 K in this method, though the error from the fit or the k-points can be as large in a soft mode.", "With the imaginary modes simply left out, phono3py gives 0.51 W/(m K) at 600 K, as a mean over directions, with principal values from 0.50 to 0.54. That is by relaxation times and tunnelling, and without four-phonon scattering. It may be far off, and counts as no value. In our test in DFT, five real crystals with modes of up to 110i cm⁻¹ came out at 0.3 to 1.9 times their measured conductivities.", "Its harmonic spectrum, by frozen waves, leaves it unsettled whether any mode is imaginary. The lowest came out at 9i cm⁻¹ at q = (1/2, 0, 0).", "The remaining notes are on the crystal's structure and ground state.", "The magnetic order is undecided, since the lowest states are too close to rank with confidence."]}, "run_times": {"this_property": ["Drawing of randomly displaced supercells: 3 s on 4 vCPUs (AMD EPYC).", "r²SCAN single point, 74 runs (spin-polarised): from 15 s (60 atoms, 4 k-points) to 59 s (100 atoms, 4 k-points) on 16 vCPUs, summing to 37 min.", "PBEsol single point (20 atoms, 24 k-points, spin-polarised): 11 s on 4 vCPUs (AMD EPYC).", "PBEsol single point (20 atoms, 96 k-points, spin-polarised): 10 s on 16 vCPUs (AMD EPYC).", "PBEsol relaxation (20 atoms, 24 k-points, spin-polarised, 4 steps): 7 s on 16 vCPUs (AMD EPYC).", "PBEsol single point with band energies, 2 runs (20 atoms, 96 k-points, spin-polarised): 14 s (bands at 39 k-points) and 16 s (bands at 86 k-points) on 16 vCPUs (AMD EPYC).", "PBEsol DFPT permittivity and Born charges with their ground state (20 atoms, 24 k-points, spin-polarised): 70 s on 16 vCPUs (AMD EPYC).", "phono3py, harmonic phonons, after a fit of force constants to given forces (20 atoms, 315 q-points): 2.4 min on 16 vCPUs (AMD EPYC).", "phono3py, phonon Boltzmann transport by relaxation times with three-phonon scattering, after a fit of force constants to given forces (20 atoms, 315 q-points): 4.5 min on 16 vCPUs (AMD EPYC).", "Together these used 12 vCPU-hours."]}}